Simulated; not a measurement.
{"material": "amorphous Al₅₁Si₂₀Y₁₅La₁₄ oxide", "nominal_atomic_percent": {"Al": 19.62, "La": 5.38, "O": 61.54, "Si": 7.69, "Y": 5.77}, "how_its_cells_were_made": "The learned potential PET-MAD-S 1.6 cooled 6 melts of about 100 atoms (starting temperature 3300 to 4100 K) at 72 to 90 K/ps, with its pressure corrected to DFT's, to 45% of their starting temperature, and then to 300 K in a few ps. VASP, in r²SCAN+rVV10 without spin, then relaxed each glass's atoms and volume at 0 K. Springs kept the hot anions from pairing. So fast a quench leaves more disorder than a real glass has, and the composition may really crystallise or unmix.", "cells": 6, "density": {"method": "The volume that VASP's r²SCAN+rVV10 gave after the learned potential's quench.", "known_error": "It was 4% from the measured density (root mean square) in 45 oxide glasses and dense films.", "g_per_cm3": 3.9}, "thermal_conductivity": {"method": "Calculated by the harmonic theory of Allen and Feldman, in r²SCAN+rVV10 without spin, by our plane-wave PAW DFT code. That relaxed each cell's atoms again at its volume, to 0.003 eV/Å, and found its force constants by perturbation theory, at 500 eV and Γ. They were interpolated to 4×4×4 wavevectors, with the long-ranged forces of the Born charges. A mode's diffusivity sums its couplings to the others by the heat flux, and we gave that sum's delta function a Gaussian's standard deviation of 1.3 to 1.4 meV, which is four spacings of the lower half of the modes. The modes have Bose–Einstein statistics, and the structure is frozen at every temperature. Anharmonicity, the long free paths of sound waves, any electrons' heat and a film's interfaces are left out.", "known_error": "It usually reads low, and it failed its check on films. For about 55 bulk oxide glasses at room temperature, it gave a median 0.8 of the measured value, and 0.65 to 1.1 for eight in ten. About a quarter of those were measured as diffusivities, which we multiplied by our own heat capacities. For 19 oxide and nitride films the median was 0.8 too, but that range was 0.5 to 1.6, and it predicted the changes between one laboratory's films no better than assuming none. In–Zn and In–Ga–Zn oxides read 0.45 to 0.75, and no oxide of Hf or Zr could be checked. Other temperatures are nearly unchecked, and the cold values can be much lower still, as Si₃N₄'s was at 100 K.", "numerical_tests": "In tests on three to fourteen oxide cells each, other k-points, a higher cutoff or HSE06 moved the value at 300 K by under 2%. Twice the atoms moved Al₂O₃'s by 2%, and SiO₂'s by −1 ± 8%. VASP's force constants, with our own sum, agreed within 3% in two cells.", "at_300_k_w_per_m_k": 0.905, "its_standard_error_over_the_cells": 0.03, "by_cell_at_300_k_w_per_m_k": {"1": 0.976, "2": 0.83, "3": 0.87, "4": 0.909, "5": 0.862, "6": 0.984}, "thermal_diffusivity_at_300_k_mm2_per_s": 0.41, "by_temperature_w_per_m_k": {"100 K": 0.416, "150 K": 0.602, "200 K": 0.737, "250 K": 0.835, "300 K": 0.905, "400 K": 0.996, "500 K": 1.05, "600 K": 1.08}}, "minimum_thermal_conductivity": {"method": "Cahill and Pohl's formula, for comparison, with the speeds of sound from Voigt's averages of VASP's r²SCAN+rVV10 elastic constants. For those a learned potential proposed how the ions follow a strain.", "known_error": "For about 75 oxides and nitrides, the value at 300 K was a median 1.0 times the measured one, and 0.7 to 1.6 for eight in ten. Such cells' Young's moduli average about a fifth under the measured ones, so the speeds are probably a tenth low.", "longitudinal_and_transverse_speeds_km_per_s": [6.11, 3.23], "at_300_k_w_per_m_k": 1.1, "at_high_temperature_w_per_m_k": 1.3}, "thermodynamics": {"method": "Our harmonic sums over the same r²SCAN+rVV10 modes of our DFT code, at constant volume.", "known_error": "They weren't checked against measurements. They leave out anharmonicity, expansion, the glass transition and the configurational entropy.", "heat_capacity_j_per_g_k": {"100 K": 0.208, "150 K": 0.327, "200 K": 0.426, "250 K": 0.504, "300 K": 0.566, "400 K": 0.652, "500 K": 0.705, "600 K": 0.739}, "vibrational_entropy_at_300_k_j_per_k_and_mole_of_atoms": 16.4, "zero_point_energy_mev_per_atom": 84.1}, "vibrations": {"method": "Our sums over the same harmonic r²SCAN+rVV10 modes and Allen–Feldman diffusivities of our DFT code, with the cells pooled. A participation ratio is 1 where all atoms share a mode's energy equally.", "known_error": "They weren't checked against measurements. In four cells of various glasses, VASP's wavenumbers agreed within about 5 cm⁻¹ (root mean square). So small a cell describes the lowest band poorly, and overstates a localised mode's participation ratio.", "columns": ["per cent of the modes", "their mean diffusivity in mm²/s", "per cent of the conductivity at 300 K", "their mean participation ratio at Γ", "per cent of the infrared intensity at Γ, by the Born charges of every cell"], "by_wavenumber_per_cm": {"0 to 100": [6.2, 0.683, 15.1, 0.16, 1.0], "100 to 200": [14.8, 0.499, 25.3, 0.35, 4.4], "200 to 300": [15.1, 0.438, 21.0, 0.46, 6.8], "300 to 400": [13.7, 0.394, 15.5, 0.45, 10.9], "400 to 500": [12.1, 0.351, 10.6, 0.42, 12.5], "500 to 600": [9.2, 0.294, 5.7, 0.36, 9.4], "600 to 700": [8.0, 0.25, 3.4, 0.28, 13.0], "700 to 800": [6.1, 0.188, 1.6, 0.19, 12.2], "800 to 900": [6.3, 0.149, 1.0, 0.13, 11.5], "900 to 1000": [5.6, 0.153, 0.7, 0.11, 11.5], "1000 to 1100": [2.6, 0.139, 0.2, 0.07, 5.3], "1100 to 1200": [0.4, 0.082, 0.0, 0.02, 1.3], "1200 to 1300": [0.1, 0.03, 0.0, 0.02, 0.2]}}, "dielectric_response": {"method": "Perturbation theory in r²SCAN+rVV10 by our DFT code, on a shifted 2×2×2 mesh, with the ions' part from the harmonic modes at Γ. One soft mode can dominate that part in a cell, so these are medians over every cell.", "known_error": "These weren't themselves checked against measurements. In 356 oxide cells both constants were a median 2% above those of a method in VASP, whose static constant erred by about 25% against measured oxides. That one was 1.6 to 1.8 times too high for five of nine films with much La or Zr, and only 0.4 to 0.6 of the four highest measured constants, those of Nb₂O₅, SrTa₂O₆, LaLuO₃ and a bismuth borate.", "electronic_dielectric_constant": 3.05, "static_dielectric_constant": 11.2, "mean_born_charges_e": {"Al": 2.75, "La": 3.94, "O": -1.95, "Si": 3.14, "Y": 3.63}}, "run_times": ["r²SCAN+rVV10 relaxation, perturbation theory with a field and Allen–Feldman sums in our DFT code, 6 runs (99 to 101 atoms): 381 to 550 s each on 16 vCPUs (AMD EPYC)."]}